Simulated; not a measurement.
{"formula": "RhSb2", "space_group": "P2_1/c", "property": "relaxed structure and formation energy", "method": {"name": "r²SCAN", "program": "dft", "known_error": "On compounds other than oxides and halides in our tests, it missed measured formation enthalpies by 0.06 eV per atom and volumes by 1.6% on average."}, "notes": ["A learned potential took the relaxation's first steps, and DFT finished it. No distortion of lower symmetry was looked for, except any that an order of spins or orbitals brings, so the crystal may be unstable against one.", "The values with spin–orbit coupling rest on a further run, with no atom moved. All the others leave it out.", "The hull is built from a list of measured and predicted phases of these elements, in the same method. Most of those were relaxed by a learned potential and then loosely by DFT, which in a few left the potential's cell as it was.", "In our tests the cohesive energies of 22 transition metals missed by 0.4 eV per atom on average, and a compound carries its elements' errors in proportion.", "A label such as Sb1 counts that element's sites, in the structure's order.", "The formation energy is relative to fcc Rh and rhombohedral Sb.", "Its two gaps alone don't show whether spin–orbit coupling has inverted the bands."], "caution": "Some of these results are doubtful; see the notes after them.", "values": {"formation_energy_eV_per_atom": -0.505, "energy_above_hull_meV_per_atom": 0, "cohesive_energy_eV_per_atom": 4.01, "band_gap_eV": 0.06, "gap_is_direct": false, "least_direct_gap_eV": 0.18, "density_g_per_cm3": 8.65, "volume_Å3_per_atom": 22.17, "magnetic_order": "none", "formation_energy_with_spin_orbit_eV_per_atom": -0.5, "band_gap_with_spin_orbit_eV": 0.07, "least_direct_gap_with_spin_orbit_eV": 0.18, "dimensions_of_bonding": 3, "is_polar": false, "nearest_neighbours_Å": {"Rh–Sb": 2.6}, "neighbours": {"Rh": "6 Sb at 2.60 to 2.69 Å and 1 Rh at 3.13 Å", "Sb1": "3 Rh (1 at 2.60 and 2 at 2.62 Å) and 1 Sb at 2.87 Å", "Sb2": "3 Rh (2 at 2.68 and 1 at 2.69 Å) and 1 Sb at 2.87 Å"}, "lowest_mixture_of_other_formulas": [{"formula": "RhSb3", "space_group": "Im-3", "share_of_atoms": 0.667, "formation_energy_eV_per_atom": -0.443, "structure_is_from": "the Materials Project"}, {"formula": "RhSb", "space_group": "Pnma", "share_of_atoms": 0.333, "formation_energy_eV_per_atom": -0.524, "structure_is_from": "the Materials Project"}], "energy_above_that_mixture_meV_per_atom": -35}, "measured": ["Measured at an unlisted temperature: a = 6.616 Å, b = 6.560 Å, c = 6.686 Å and β = 116.82° (Acta Chemica Scandinavica 25, 411, 1971; COD 1540266). The relaxed volume is 2.7% larger. In the measured cell, the relaxed fractional coordinates put every atom within 0.07 Å of its measured place.", "Measured: density 8.89 g/cm³ (X-ray density).", "Measured: density 9 g/cm³ (X-ray density).", "Measured: density 8.89 g/cm³ (X-ray).", "Measured: volume 21.58 Å³/atom (diffraction)."], "structure": {"cell": {"a": 6.661, "b": 6.606, "c": 6.738, "beta": 116.21}, "sites": [["Rh", "4e", 0.2288, -0.0001, 0.2134], ["Sb", "4e", 0.1552, 0.1378, 0.8252], ["Sb", "4e", 0.349, 0.6357, 0.1274]], "relaxed_in": "r²SCAN", "before_relaxation": {"source": "a measured one from the Crystallography Open Database", "space_group": "P2_1/c", "cell": {"a": 6.616, "b": 6.56, "c": 6.686, "beta": 116.82}, "sites": [["Rh", "4e", 0.223, 0, 0.212], ["Sb", "4e", 0.15, 0.14, 0.827], ["Sb", "4e", 0.34, 0.633, 0.127]]}}, "notes_on_the_results": {"notes": ["With a gap as narrow as this crystal's, r²SCAN can put the wrong valley lowest, as it does in Ge.", "Another structure of this formula, one built by analogy with a form of CoSb₂, in space group Pnnm, lies 20 meV per atom above the crystal.", "The relaxed crystal is itself among the listed phases, one from the Materials Project, and the Materials Project or the COD lists a sample in its space group.", "No lower state came from starting with parallel spins.", "The band gap is indirect, from a point near k = (0.21, 0, 0.29) to the zone-boundary point k = (0.5, 0, 0). The least direct gap lies at the zone-boundary point k = (0.5, 0, 0). Here k is in the reciprocal axes of the conventional cell.", "In r²SCAN, a gap as narrow as this crystal's is often half the real one, or less."]}, "run_times": {"relaxation_and_ground_state": ["r²SCAN single point, 3 runs (12 atoms): from 14 s (48 k-points) to 25 s (32 k-points, spin-polarised) on 4 vCPUs, summing to 59 s.", "r²SCAN single point, 4 runs (12 atoms): from 7 s (192 k-points) to 32 s (120 k-points, spin-polarised, light settings) on 16 vCPUs, summing to 73 s.", "r²SCAN relaxation (12 atoms, 72 k-points, 6 steps): 17 s on 16 vCPUs (AMD EPYC).", "r²SCAN single point with band energies, 2 runs (12 atoms, 96 k-points): 16 s (bands at 56 k-points) and 17 s (bands at 156 k-points) on 16 vCPUs.", "r²SCAN single point with band energies, 2 runs (12 atoms, 96 k-points): 26 s (bands at 16 k-points) and 38 s (bands at 20 k-points) on 4 vCPUs (Intel Xeon).", "r²SCAN+SOC single point with band energies, 2 runs (12 atoms, 48 k-points): 77 s (bands at 14 k-points) and 14 min (with a search for the band edges) on 16 vCPUs.", "Together these used 4.9 vCPU-hours."]}}